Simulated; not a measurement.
{"formula": "RbPdH2", "space_group": "Cmcm", "property": "electric field gradients and quadrupole couplings", "method": {"name": "r²SCAN", "program": "our DFT code", "known_error": "In our tests on 74 crystals, 83 quadrupole couplings of various elements lay typically 10% from the measured ones, and within 25% four times in five, though small ones can be far off."}, "notes": ["The gradients are for atoms at rest. Vzz is the tensor's principal value of largest size. A coupling is the size of eQVzz/h, for the isotope's tabulated quadrupole moment Q (Stone, IAEA, INDC(NDS)-0833, 2021).", "The gradient at Pd is what is left of large parts that cancel. In our repeats of gradients over 0.3 × 10²¹ V/m² that passed our other checks, our DFT code's and VASP's sizes differed by over a quarter at 3 of 36 sites of Pd and 12 of 55 of Pt.", "Our tests had no ²H."], "caution": "Some of these results are doubtful; see the notes after them.", "structure": {"cell": {"a": 5.456, "b": 10.971, "c": 5.431}, "sites": [["Rb", "4c", 0, 0.157, 0.25], ["Pd", "4c", 0, 0.4922, 0.25], ["H", "8f", 0, 0.3978, 0.5067]], "relaxed_in": "r²SCAN", "starting_structure": "a guess, made by putting other elements into another crystal's structure, and relaxing or resizing it with learned potentials"}, "values": {"sites": {"Rb": {"Vzz_1e21_V_per_m2": 4.2, "asymmetry": 0.44, "Vzz_axis": "along c", "isotope": "87Rb", "quadrupole_coupling_size_MHz": 13.5, "highest_NQR_line_MHz": 6.98}, "Pd": {"Vzz_1e21_V_per_m2": 16.9, "asymmetry": 0.77, "isotope": "105Pd", "quadrupole_coupling_size_MHz": 269, "highest_NQR_line_MHz": 74.0}, "H": {"Vzz_1e21_V_per_m2": -0.54, "asymmetry": 0.39, "isotope": "2H", "quadrupole_coupling_size_MHz": 0.037, "highest_NQR_line_MHz": 0.031}}}, "ground_state": {"method": "r²SCAN", "program": "our DFT code", "energy_above_hull_meV_per_atom": 0, "magnetic_order": "none"}, "notes_on_the_results": {"notes": ["At Pd and H, a coarser mesh of k-points may change the gradient by up to a quarter, or by 0.04 × 10²¹ V/m² where it is small."]}, "run_times": {"this_property": ["Our DFT code, r²SCAN single point with electric field gradients, 2 runs (8 atoms): 4 s (1,152 k-points) and 8 s (2,430 k-points) on 16 vCPUs (AMD EPYC)."]}}